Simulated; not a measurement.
{"formula": "SnGeO4", "space_group": "Cmmm", "property": "pair of antisites", "of": {"defect": "Ge and Sn on each other's sites", "charge": 0}, "method": {"name": "r²SCAN supercell, relaxed in a fixed cell", "program": "dft", "known_error": "It wasn't checked against measurement; in our tests larger cells changed it by up to 0.52 eV, and may change it by more where the two atoms aren't neighbours or leave their sites."}, "notes": ["Two nearby atoms of unlike elements, from among Ge and Sn, were exchanged in a supercell of 96 atoms that repeats every 11.0 Å, and all atoms were relaxed in the fixed cell.", "Only the neutral defect was calculated, though in a crystal with a gap a charged one may cost less.", "The values leave out spin–orbit coupling.", "The remaining notes are on the crystal's structure and ground state.", "The gap of an oxide of Zn, Cd, In or tetravalent Sn in r²SCAN is often half the real one."], "caution": "Some of these results are doubtful; see the notes after them.", "structure": {"cell": {"a": 6.428, "b": 6.544, "c": 3.043}, "sites": [["Sn", "2a", 0, 0, 0], ["Ge", "2c", 0.5, 0, 0.5], ["O", "4h", 0.2084, 0, 0.5], ["O", "4i", 0, 0.3166, 0]], "relaxed_in": "r²SCAN", "starting_structure": "a calculated one from the Open Quantum Materials Database"}, "values": {"energy_to_exchange_two_nearby_atoms_eV": -0.13}, "ground_state": {"method": "r²SCAN", "program": "dft", "energy_above_hull_meV_per_atom": 51, "magnetic_order": "none"}, "notes_on_the_results": {"notes": ["The cheapest pair is Ge–Sn (3.56 Å), whose exchange takes −0.13 eV. Since that is below zero, the crystal is lower with some atoms exchanged than in this order.", "The mean distance to the atoms that were nearest to each site goes from 1.92 to 2.04 Å with Sn on Ge's site (6 O) and from 2.04 to 1.92 Å with Ge on Sn's site (6 O).", "The crystal's gap in r²SCAN is 1.83 eV, and the swap leaves no level deep in it, and no free electrons or holes.", "A learned potential (PET-OMat) gave DFT its first guesses, and found no other low minimum by pushing the atoms around this pair, leaving aside any in which it goes back. Also relaxed: Ge–Sn (3.61 Å), 0.06 eV higher.", "The remaining notes are on the crystal's structure and ground state.", "The crystal's relaxation began in space group P2/m with 6 atoms in the primitive cell, and ended within 0.03 Å of the higher symmetry of space group Cmmm."]}, "run_times": {"this_property": ["The learned potential PET-OMat, relaxations of a supercell with an antisite pair (96 atoms, 2 defect positions): 93 s on 16 vCPUs (AMD EPYC).", "r²SCAN relaxation in a fixed cell, 3 runs (96 atoms, 9 k-points): from 42 s (4 steps) to 49 s (5 steps) on 16 vCPUs (AMD EPYC), summing to 2.3 min.", "r²SCAN single point, 6 runs (96 atoms): from 47 s (16 k-points) to 73 s (9 k-points, spin-polarised) on 16 vCPUs (AMD EPYC), summing to 6.3 min.", "r²SCAN single point, 2 runs (6 atoms): 6 s (144 k-points) and 8 s (256 k-points) on 4 vCPUs (AMD EPYC).", "Together these used 2.7 vCPU-hours.", "Its runs, timed or not, include those on the perfect crystal."]}}